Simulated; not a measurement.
{"formula": "InAlN2", "space_group": "Pmc2_1", "property": "point defect", "of": {"defect": "Mg on Al's site"}, "method": {"name": "HSE06 supercell at one k-point, with the atoms held where r²SCAN left them after a search in PBEsol, and corrected for its size", "program": "VASP 6.6.1, with our DFT code for the band gap and the permittivities, and pydefect 0.10.1 for the correction", "known_error": "Only two deep acceptors' levels were checked, which were 0.06 and 0.13 eV deeper than measured; it binds localised holes less deeply than our study in r²SCAN, by up to 2 eV in the widest gaps."}, "notes": ["Charges from +1 to −1 were calculated, in a supercell of 64 atoms whose images lie 10.3 Å apart. There, at one mean-value k-point, away from Γ, VASP relaxed eight defect structures with PBEsol, and then, with r²SCAN, the best at each charge that the defect held. A relaxation stops, often at its first step in the second functional, once it is predicted to gain under 4 meV more in the first or 8 meV in the second, and that gain is counted. One that runs out of steps may have up to 50 meV left. The size correction (after Kumagai and Oba) uses a static permittivity of 9.6 to 11.0 by axis.", "Only the nearest neighbours are listed, so longer bonds may be left out.", "The remaining notes are on the crystal's structure and ground state.", "The gap in r²SCAN is typically 20 to 30% too narrow, by our tests."], "caution": "Some of these results are doubtful; see the notes after them.", "values": {"host_band_gap_eV": 2.5, "stable_charges": [0, -1], "further_charges_may_be_stable": true, "transition_levels": [{"charges": "0/-1", "above_valence_band_eV": 0.33, "below_conduction_band_eV": 2.17}]}, "structure": {"cell": {"a": 3.294, "b": 5.771, "c": 5.372}, "sites": [["In", "2a", 0, 0.176, 0], ["Al", "2b", 0.5, 0.3394, 0.4984], ["N", "2a", 0, 0.1893, 0.5937], ["N", "2b", 0.5, 0.3659, 0.1484]], "relaxed_in": "r²SCAN", "starting_structure": "an ordered model of a disordered alloy, made by putting other elements into a structure from the Materials Project or the Crystallography Open Database and relaxing it with the learned potential PET-OMat"}, "ground_state": {"method": "r²SCAN", "program": "our DFT code", "energy_above_hull_meV_per_atom": 39, "magnetic_order": "none"}, "notes_on_the_results": {"notes": ["VASP then ran HSE06 on three of the defect's structures and on the perfect cell, with the atoms held. Those are the states that were stable in r²SCAN or might become so, and the hybrid hasn't tested any other charge. The valence-band top is the perfect cell's highest level, moved by r²SCAN's step from its k-point to the true top, and the gap of 2.5 eV is HSE06's by our DFT code.", "As the Fermi level rises through the gap, the defect's charge goes from 0 to −1. (0/−1) lies 0.33 eV above the valence-band top and 2.17 eV below the conduction-band bottom. No positive state was found to be stable in the gap (but no starting structure put a second hole into the first one's distortion).", "Counting from the valence-band top, the study from r²SCAN's energies, in the same gap, has (0/−1) at 0.43 eV. That study's energy at a charge of 0 isn't plain r²SCAN's, whose self-interaction tends to spread a carrier. The trapped hole's energy is taken from its orbital, as calculated in the same structure without that carrier.", "At a charge of −1, it has 4 N at 2.03 to 2.08 Å, where Al had 4 N at 1.88 to 1.93 Å. At a charge of 0, with one unpaired electron and 75% of the atoms' spin on three N, it has 4 N at 2.01 to 2.06 Å, where Al had 4 N at 1.88 to 1.93 Å.", "With self-interaction taken out, the study in r²SCAN traps a hole 0.43 eV from the valence-band top, at a charge of 0. Methods can differ by half an eV or more on such a carrier, even on one structure.", "These further numbers aren't settled. Another state at a charge of 0 isn't counted, since a carrier has a wide orbital, which in so small a cell gains too much by exchange with itself. If it is counted, then by HSE06's own states, at 0 and −1, (0/−1) lies 0.36 eV above the valence-band top. The energy of so spread a hole depends on the cell. At its one k-point, the perfect crystal's highest filled level lies 0.07 eV below the valence-band top, and the hole gains up to 0.16 eV by exchange with itself.", "HSE06 often makes so wide a gap too narrow, by a few tenths of an eV or, in the widest, by over 2 eV, so levels may lie further from one edge or both than is given, and one just inside the true gap may be missed.", "The remaining notes are on the crystal's structure and ground state.", "Another structure of this formula, one from the Materials Project in space group Pna2_1, lies 26 meV per atom below the crystal."]}, "run_times": {"this_property": ["Our DFT code, r²SCAN single point (8 atoms, 90 k-points): 6 s on 4 vCPUs (AMD EPYC).", "Our DFT code, HSE06 single point with band energies (8 atoms, 108 k-points, bands at 2 k-points): 31 s on 16 vCPUs (AMD EPYC).", "Our DFT code, r²SCAN single point with band energies (8 atoms, 250 k-points, bands at 4 k-points): 8 s on 4 vCPUs (AMD EPYC).", "Our DFT code, r²SCAN DFPT Γ-point phonons, permittivity and Born charges with their ground state (8 atoms, 144 k-points, further k-points of its own for the field's response): 22 s on 16 vCPUs (AMD EPYC).", "pydefect, finite-size charge corrections, 14 runs: 2 to 3 s each on 4 vCPUs (AMD EPYC), summing to 31 s.", "Its runs, timed or not, include those on the perfect crystal, and the semilocal search for the defect's structures."]}}